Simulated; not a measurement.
{"formula": "Co25Al4", "space_group": "I-43m", "property": "relaxed structure and formation energy", "method": {"name": "r²SCAN", "program": "dft", "known_error": "On magnetic metals in our tests, it missed measured formation enthalpies by 0.08 eV per atom and volumes by 2% on average. Its competing phases and elements may have used any of our builds. Put on one zero, their energies agreed within 0.13 meV per atom in nine of ten, but about one magnetic run in fifty ended in another state."}, "notes": ["A learned potential took the relaxation's first steps, and DFT finished it. No distortion of lower symmetry was looked for, except any that an order of spins or orbitals brings, so the crystal may be unstable against one.", "The hull is built from a list of measured and predicted phases of these elements, in the same method. Most of those were relaxed by a learned potential and then loosely by DFT, which in a few left the potential's cell as it was.", "In our tests the cohesive energies of 22 transition metals missed by 0.4 eV per atom on average, and a compound carries its elements' errors in proportion.", "The states at the Fermi level are averaged over about 0.1 eV.", "A label such as Co1 counts that element's sites, in the structure's order.", "The formation energy is relative to ferromagnetic fcc Co (lower in r²SCAN than its usual form) and fcc Al.", "Our list of phases has no other structure of this formula, so none was compared.", "r²SCAN puts the magnetic metals Cr, Fe and Co too low in energy beside many of their compounds, so one that has been made can seem unstable, most of all where that element is among its competing phases. In our tests, the formation energies of CoSb, Co₂P, Zr₂Co, HfCo₂, FeGe, FeSi and Cr₃Si lay about 0.1 to 0.2 eV per atom above measured ones, but those of Pt's alloys with Cr or Fe (CrPt₃, FePt, FePt₃ and Fe₃Pt) lay about as far below.", "r²SCAN can give a metal moments that are too large, or that the real one lacks, and can choose the wrong order."], "values": {"formation_energy_eV_per_atom": -0.069, "energy_above_hull_meV_per_atom": 79, "cohesive_energy_eV_per_atom": 4.64, "band_gap_eV": 0.0, "states_at_fermi_level_per_eV_per_atom": 0.94, "unenhanced_sommerfeld_coefficient_mJ_per_K2_per_mol_of_atoms": 2.21, "density_g_per_cm3": 8.1, "volume_Å3_per_atom": 11.17, "magnetic_order": "ferromagnetic", "kind_of_order_is_decided_in_this_method": true, "net_moment_μB_per_formula_unit": 43.01, "dimensions_of_bonding": 3, "is_polar": false, "nearest_neighbours_Å": {"Co–Co": 2.27, "Co–Al": 2.5}, "neighbours": {"Co1": "4 Al at 2.67 Å and 12 Co at 2.70 Å", "Co2": "9 Co at 2.27 to 2.70 Å and 3 Al (2 at 2.62 and 1 at 2.82 Å) [distorted icosahedron]", "Co3": "11 Co at 2.28 to 2.59 Å and 2 Al at 2.50 and 2.89 Å", "Al": "16 Co at 2.50 to 2.89 Å"}, "lowest_mixture_of_other_formulas": [{"formula": "Co", "share_of_atoms": 0.724}, {"formula": "CoAl", "space_group": "Pm-3m", "share_of_atoms": 0.276, "formation_energy_eV_per_atom": -0.537, "structure_is_from": "the Materials Project"}], "energy_above_that_mixture_meV_per_atom": 79}, "structure": {"cell": {"a": 8.654}, "sites": [["Co", "2a", 0, 0, 0], ["Co", "24g", 0.0926, 0.0926, 0.2837], ["Co", "24g", 0.1418, 0.1418, 0.5378], ["Al", "8c", 0.3218, 0.3218, 0.3218]], "relaxed_in": "r²SCAN", "before_relaxation": {"source": "a calculated one from the Open Quantum Materials Database", "space_group": "I-43m", "cell": {"a": 8.618}, "sites": [["Co", "2a", 0, 0, 0], ["Co", "24g", 0.0919, 0.0919, 0.2837], ["Co", "24g", 0.1429, 0.1429, 0.5385], ["Al", "8c", 0.3219, 0.3219, 0.3219]]}}, "run_times": {"relaxation_and_ground_state": ["The learned potential PET-OMat, first guess at the structure, which DFT may not use (29 atoms): 10 s on 4 vCPUs (Intel Xeon).", "r²SCAN single point, 8 runs: from 44 s (29 atoms, 6×6×6 k-mesh, light settings) to 7.9 min (29 atoms, 7×7×7 k-mesh, spin-polarised) on 4 vCPUs, summing to 19 min.", "r²SCAN single point, 6 runs (spin-polarised): from 18 s (29 atoms, 6×6×6 k-mesh, light settings) to 98 s (58 atoms, 108 k-points, light settings) on 16 vCPUs (AMD EPYC), summing to 5.2 min.", "r²SCAN single point (29 atoms, 6×6×6 k-mesh, spin-polarised, light settings): 9 s on one H100 GPU.", "r²SCAN relaxation (29 atoms, 5×5×5 k-mesh, spin-polarised, 6 steps): 35 s on 16 vCPUs (AMD EPYC).", "r²SCAN relaxation (29 atoms, 5×5×5 k-mesh, spin-polarised, 5 steps): 3.2 min on 4 vCPUs (Intel Xeon Platinum 8488C).", "r²SCAN relaxation (29 atoms, 5×5×5 k-mesh, spin-polarised, 9 steps): 17 s on one H100 GPU.", "r²SCAN single point, with its SCF unconverged, 2 runs (29 atoms, 6×6×6 k-mesh, spin-polarised, light settings): 22 to 41 min each on 4 vCPUs (Intel Xeon 6975P-C).", "r²SCAN single point, 2 runs (29 atoms, 6×6×6 k-mesh, spin-polarised, light settings): 5.3 to 6.7 min each on 32 vCPUs.", "r²SCAN single point with band energies (29 atoms, 7×7×7 k-mesh, bands at 47 k-points, spin-polarised): 67 s on 16 vCPUs (AMD EPYC).", "Together these used 14 vCPU-hours and 26 s of an H100."]}}